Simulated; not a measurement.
{"formula": "ZnCoFe4O8", "space_group": "R3m", "property": "effective masses", "method": {"name": "r²SCAN+U without spin–orbit coupling or phonons, as the bare bands' conductivity masses, averaged over each edge's carriers at 300 K", "program": "The DFT code and BoltzTraP2 26.3.1"}, "notes": ["A carrier's mass is the harmonic mean over directions.", "The distance to the next band is the least at one k-point, among the states within 0.1 eV of the edge.", "A density-of-states mass is that of one band with both spins which would hold as many carriers.", "The moments are held in their order, which a real crystal may have lost at 300 K. Another order, even of nearly the same energy, can halve or double a heavy mass.", "These masses can depend strongly on the U, and with the same U two codes differed by a quarter in one of our tests. Real carriers in such a crystal may hop as small polarons, which are left out.", "Coordinates of k are in the reciprocal axes of the conventional cell.", "The remaining notes are on the crystal's structure and ground state.", "In our tests on oxides, the gap in r²SCAN with a U missed measured ones by 0.5 eV on average, and was about as often too wide as too narrow.", "r²SCAN+U can choose the wrong magnetic order, or give one to a crystal that really has none."], "caution": "Some of these results are doubtful; see the notes after them.", "values": {"electron_mass_mₑ": 3.0, "electron_masses_by_direction_mₑ": {"in the ab plane": 2.2, "along c": 12}, "electron_density_of_states_mass_mₑ": 4.1, "effective_density_of_conduction_states_at_300_K_per_cm3": 2.1e+20, "conduction_bottom_at": "Γ", "distance_to_the_next_conduction_band_of_its_spin_eV": 0.0, "distance_to_the_conduction_bottom_of_the_other_spin_eV": 0.37, "hole_mass_mₑ": 1.8, "hole_masses_by_direction_mₑ": {"in the ab plane": 1.8, "along c": 1.9}, "hole_density_of_states_mass_mₑ": 2.7, "effective_density_of_valence_states_at_300_K_per_cm3": 1.1e+20, "valence_top_at": "zone-boundary point k = (0, 0.5, 1)", "distance_to_the_next_valence_band_of_its_spin_eV": 0.46, "distance_to_the_valence_top_of_the_other_spin_eV": 0.54}, "structure": {"cell": {"a": 5.962, "c": 14.606}, "sites": [["Zn", "3a", 0, 0, 0], ["Co", "3a", 0, 0, 0.3766], ["Fe", "3a", 0, 0, 0.6218], ["Fe", "9b", 0.169, 0.831, 0.8318], ["O", "3a", 0, 0, 0.2413], ["O", "3a", 0, 0, 0.754], ["O", "9b", 0.1558, 0.8442, 0.0896], ["O", "9b", 0.1733, 0.8267, 0.5772]], "relaxed_in": "r²SCAN+U (U = 2.3 eV on Co and 2.5 eV on Fe)", "starting_structure": "a calculated one from the Materials Project"}, "ground_state": {"method": "r²SCAN+U", "program": "dft", "energy_above_hull_meV_per_atom": 24, "magnetic_order": "ferrimagnetic"}, "notes_on_the_results": {"notes": ["Two bands of one spin meet at the conduction bottom, to within 5 meV.", "The remaining notes are on the crystal's structure and ground state.", "Another structure of this formula, one from the Materials Project in space group F-43m, lies 18 meV per atom below the crystal."], "on_the_method": {"known_error": "We have no test on magnets or on bands as narrow as its electrons', whose masses depend strongly on the functional and the U, and whose real carriers often hop as small polarons."}}, "run_times": {"this_property": ["r²SCAN+U single point with band energies, 5 runs (14 atoms, 320 k-points, spin-polarised): from 19 s (bands at 44 k-points) to 57 s (bands at 320 k-points) on 16 vCPUs (AMD EPYC), summing to 3.5 min.", "BoltzTraP2, band interpolation and Boltzmann transport (14 atoms, 6 bands, 540 irreducible k-points): 7 s on 4 vCPUs (Intel Xeon).", "Together these used 56 vCPU-minutes."]}}